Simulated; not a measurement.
{"formula": "Cd2(OH)3Cl", "space_group": "Pnma", "property": "orbital make-up of the electronic states", "method": {"name": "r²SCAN, with Löwdin's projections of the states", "program": "our DFT code", "known_error": "In our tests on 61 crystals, our DFT code and VASP agreed within 0.05 eV on a centre and 1 point on a share nine times in ten, but another choice of orbitals often changes a share by 10 to 60% of itself, and typically moves a centre by 0.1 eV, or by 0.3 for an early metal's d and 0.7 for a metal's p."}, "notes": ["Our DFT code projects the states on free atoms' orbitals, made orthogonal by Löwdin's method, and our own script averages over energy, so counts and shares are approximate.", "A shell's centre is the mean energy of the middle 80% of its filled states, over all its element's atoms, and its marks are the means around their 10% and 90% points. Its count includes its share of the bonds, so a formally empty shell has one too.", "What a shell has below the lowest energy that is counted, as in the 2s bands of N, O and F, is left out, so its count can be short.", "In our tests against measurement (in arXiv:1505.05245 and arXiv:2007.11150), r²SCAN put the d states of Zn and Cd 1.6 to 3.2 eV too high.", "Energies are from the valence-band top, and states are counted down to −12 eV, or −17 for Cd 4d. A shell may have gaps between its marks, so its centre is a mean and needn't be a level. Weight in a distant band can pull a mark far out, and the centre too.", "The shares of the highest filled and the lowest empty state are means over any states that are degenerate with them. Those within 0.3 eV can differ, since a flatter band nearby can outweigh that state.", "The remaining notes are on the crystal's structure and ground state.", "The gap in r²SCAN is typically 20 to 30% too narrow, by our tests."], "caution": "Some of these results are doubtful; see the notes after them.", "values": {"filled_shells": {"Cd 4d": {"electrons_per_atom": 9.9, "centre_eV": -6.24, "lower_mark_eV": -7.0, "upper_mark_eV": -4.4}, "O 2p": {"electrons_per_atom": 5.2, "centre_eV": -2.92, "lower_mark_eV": -6.8, "upper_mark_eV": -0.5}, "H 1s": {"electrons_per_atom": 0.3, "centre_eV": -5.59, "lower_mark_eV": -7.4, "upper_mark_eV": -3.0}, "Cl 3p": {"electrons_per_atom": 5.7, "centre_eV": -2.02, "lower_mark_eV": -3.6, "upper_mark_eV": -1.1}}, "shares_within_0.3_eV_of_the_valence_band_top_percent": {"O 2p": 84, "Cd 4d": 14, "Cl 3p": 1, "the rest": 1}, "shares_within_0.3_eV_of_the_conduction_band_bottom_percent": {"H 1s": 18, "Cl 3p": 2, "O 2p": 2, "the rest": 78}, "shares_of_the_highest_filled_state_percent": {"O 2p": 85, "Cd 4d": 14, "the rest": 1}, "shares_of_the_lowest_empty_state_percent": {"H 1s": 18, "Cl 3p": 1, "the rest": 80}}, "structure": {"cell": {"a": 6.806, "b": 7.456, "c": 9.932}, "sites": [["Cd", "4a", 0, 0, 0], ["Cd", "4c", 0.1861, 0.25, 0.2632], ["O", "4c", 0.1803, 0.25, 0.0278], ["O", "8d", 0.061, 0.5526, 0.7812], ["H", "4c", 0.3092, 0.25, 0.9873], ["H", "8d", 0.079, 0.0487, 0.7219], ["Cl", "4c", 0.1908, 0.25, 0.5394]], "relaxed_in": "r²SCAN", "starting_structure": "a calculated one from the Materials Project"}, "ground_state": {"method": "r²SCAN", "program": "our DFT code", "energy_above_hull_meV_per_atom": 0, "magnetic_order": "none"}, "notes_on_the_results": {"notes": ["The rest of the states lies in shells that aren't named, such as most elements' outer s, or in no orbital, as between the atoms. At the conduction-band bottom it is so large that the named shells are a poor description. Most metals' empty p shells aren't projected on, so their neighbours' counts and shares take in part of that weight."]}, "run_times": {"this_property": ["Our DFT code, r²SCAN single point with density of states (36 atoms, 48 k-points, 384-point k-mesh for the density of states): 61 s on 16 vCPUs (AMD EPYC)."]}}